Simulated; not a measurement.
{"formula": "K2MoBr5Cl", "space_group": "C2", "property": "magnetic ordering temperature, exchange couplings and magnons", "method": {"name": "r²SCAN+U+rVV10 (U = 2.7 eV on Mo) fit to collinear orders' energies, with a classical Monte Carlo", "program": "The DFT code and UppASD 6.0.2", "known_error": "On oxides and fluorides with a U it was mostly too low, and came within a quarter of the measured ordering temperature for 7 of 9 in our first test but only 1 of 11 in a second, where it gave 0.1 to 2 times the measured one, and it was far too high for a ferromagnetic iodide."}, "notes": ["The couplings are from the energies of collinear orders, with the relaxed crystal held. 12 runs were made, in cells of up to 36 atoms. The k-meshes have 16 to 32 points.", "The magnons are from linear spin-wave theory without anisotropy.", "The Curie–Weiss temperature is much rougher than an ordering temperature, and can have the wrong sign where couplings compete.", "A coupling's neighbours are the number of such pairs that an atom of its first site has, on average.", "With the same couplings, quantum spins S would have mean-field and Curie–Weiss temperatures (S + 1)/S times as large as these classical ones.", "With a U the couplings and magnons may still be too strong. Classical spins order too low, which can hide that in the temperature.", "The remaining notes are on the crystal's structure and ground state.", "r²SCAN+U+rVV10 can choose the wrong magnetic order, or give one to a crystal that really has none.", "With a U, an order of the d orbitals can distort a crystal far more than it really does."], "caution": "Some of these results are doubtful; see the notes after them.", "structure": {"cell": {"a": 10.021, "b": 10.08, "c": 7.319, "beta": 132.89}, "sites": [["K", "2a", 0, 0, 0], ["K", "2a", 0, 0.4893, 0], ["Mo", "2b", 0, 0.7472, 0.5], ["Br", "2b", 0, 0.4959, 0.5], ["Br", "4c", 0.2131, 0.7459, 0.9805], ["Br", "4c", 0.2239, 0.2424, 0.4505], ["Cl", "2b", 0, 0.9826, 0.5]], "relaxed_in": "r²SCAN+U+rVV10 (U = 2.7 eV on Mo)", "starting_structure": "a calculated one from the Alexandria database"}, "values": {"neel_temperature_K": 13, "mean_field_temperature_K": 17, "curie_weiss_temperature_K": -20, "model_keeps_the_order": true, "magnon_bandwidth_meV": 4.8, "fastest_magnon_speed_km_per_s": 3.9, "slowest_magnon_speed_km_per_s": 2.3, "mean_spins_with_what_they_induce_μB": {"Mo": 2.0}, "chief_couplings": [{"pair": "Mo–Mo", "distance_Å": 7.11, "neighbours": 4, "spins": "parallel", "J_meV": -0.08}, {"pair": "Mo–Mo", "distance_Å": 7.32, "neighbours": 2, "spins": "opposed", "J_meV": -0.46}, {"pair": "Mo–Mo", "distance_Å": 7.36, "neighbours": 2, "spins": "opposed", "J_meV": -0.76}, {"pair": "Mo–Mo", "distance_Å": 7.36, "neighbours": 4, "spins": "opposed", "J_meV": -0.58}]}, "ground_state": {"method": "r²SCAN+U+rVV10", "program": "dft", "energy_above_hull_meV_per_atom": 19, "magnetic_order": "antiferromagnetic"}, "notes_on_the_results": {"notes": ["They are fitted to E = −Σ J e·e over pairs of unit vectors, so a positive J favours parallel spins. There are 4 couplings, out to 7.4 Å, which take in those of longer bonds. The fit misses the energies by 0.05 meV per spin, where those energies span 4.8 meV per spin. So large a misfit could hide weak couplings that matter, so the results are rough.", "All of one atom's couplings add up to: Mo +4.44 meV. In such a sum each counts as positive where it favours this order. In the model, parallel spins lie 4.8 meV per spin above this order, with the structure held.", "In the model this order is stable against every small turn, so no spiral, canting or other order lies lower.", "The remaining notes are on the crystal's structure and ground state.", "The crystal's relaxation began in space group I4mm with 9 atoms in the primitive cell, and didn't keep that symmetry.", "The gap in r²SCAN+U+rVV10 may be too narrow, but a U on Mo or W can also open a gap in a crystal that is really a metal."]}, "run_times": {"this_property": ["r²SCAN+U+rVV10 single point, 12 runs (spin-polarised): from 14 s (18 atoms, 32 k-points) to 1.8 min (36 atoms, 3×3×3 k-mesh) on 16 vCPUs (Intel Xeon), summing to 11 min.", "UppASD, classical Heisenberg Monte Carlo temperature scan with the model's ground state and spin waves (2 spins and 12 couplings per cell, supercells of some thousands of spins): 22 s on 16 vCPUs (AMD EPYC).", "Together these used 2.9 vCPU-hours."]}}